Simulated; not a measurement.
{"formula": "In2GaSn3", "space_group": "Cmmm", "property": "Mössbauer parameters", "of": {"nucleus": "119Sn"}, "method": {"name": "r²SCAN", "program": "dft", "known_error": "In our tests its isomer shifts missed 27 measured ones by 0.12 mm/s on average, and its splittings were typically a quarter off, and too large for tin(II)."}, "notes": ["The parameters are for atoms at rest. Velocities are for the γ ray of 23.87 keV. The splitting has the sign of eQVzz, for the excited level's tabulated quadrupole moment Q of −132 mb (Stone, IAEA, INDC(NDS)-0833, 2021). A site's number counts its element's sites in the structure's order.", "The isomer shift is against CaSnO₃ or SnO₂, from the density at the nucleus by a straight line that is fitted to the measured shifts of 27 sites. How well it ranks similar crystals hasn't been tested.", "Spin–orbit coupling is left out, which can move the gradients at and beside In and Sn. In our tests it moved some heavy elements' by next to nothing, and Bi's in Bi₂Se₃ by over half.", "The remaining notes are on the crystal's structure and ground state.", "r²SCAN puts grey tin, the reference for Sn, about 0.1 eV per atom too far below white tin, the metal (against the real difference in Mehl et al., arXiv:2010.07168). So a metal's formation energy can be about 0.1 eV too high for each Sn atom, as our fit to measured intermetallics also finds, with a wide scatter. That changes its energy above the hull only where elemental Sn is a competing phase."], "values": {"sites": {"Sn1": {"isomer_shift_mm_per_s": 2.94, "quadrupole_splitting_mm_per_s": -0.3, "Vzz_1e21_V_per_m2": 3.48, "asymmetry": 0.45, "Vzz_axis": "along b"}, "Sn2": {"isomer_shift_mm_per_s": 2.76, "quadrupole_splitting_mm_per_s": 0.44, "Vzz_1e21_V_per_m2": -5.18, "asymmetry": 0.38, "Vzz_axis": "along b"}}, "mean_isomer_shift_mm_per_s": 2.82}, "structure": {"cell": {"a": 5.335, "b": 16.163, "c": 3.562}, "sites": [["In", "4i", 0, 0.3188, 0], ["Ga", "2a", 0, 0, 0], ["Sn", "2c", 0.5, 0, 0.5], ["Sn", "4j", 0, 0.1433, 0.5]], "relaxed_in": "r²SCAN", "starting_structure": "a calculated one from the Alexandria database"}, "ground_state": {"method": "r²SCAN", "program": "dft", "energy_above_hull_meV_per_atom": 154, "magnetic_order": "none"}, "notes_on_the_results": {"notes": ["At Sn1, a coarser mesh of k-points changes the quadrupole splitting by 0.02 mm/s.", "At Sn2, a coarser mesh of k-points changes the quadrupole splitting by 0.05 mm/s.", "By Löwdin's projections, Sn1's valence shell holds 1.64 s and 2.18 p electrons, of which the p orbital along the axis of Vzz holds 0.70 electrons, and the two across it 0.74 each on average; Sn2's valence shell holds 1.54 s and 2.31 p electrons, of which the p orbital along the axis of Vzz holds 0.80 electrons, and the two across it 0.76 each on average. These counts move charge from anions to cations, so they compare only between sites with like neighbours, and to about 0.03 electron. In our tests an imbalance of under 0.2 electron followed the gradient poorly. In a few test crystals an s electron was worth about +3.6 mm/s of shift, and a p electron −0.4."]}, "run_times": {"this_property": ["r²SCAN single point with electric field gradients (6 atoms, 2,400 k-points): 17 s on 16 vCPUs (AMD EPYC).", "r²SCAN single point with electric field gradients (6 atoms, 1,152 k-points): 33 s on 4 vCPUs (AMD EPYC).", "r²SCAN single point (6 atoms, 560 k-points): 21 s on 4 vCPUs (AMD EPYC).", "Together these used 8.1 vCPU-minutes."]}}